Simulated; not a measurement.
{"formula": "Pd2ZnIn4", "space_group": "R-3m", "property": "plasma frequency and Fermi velocity", "method": {"name": "r²SCAN", "program": "The DFT code and BoltzTraP2 26.3.1", "known_error": "In our tests on 28 metals, its plasma frequencies missed the measured ones by 13% in the median and were mostly too high, most of all in the magnets Fe and FeSn, at 1.7 and 2.6 times the measured."}, "notes": ["BoltzTraP2 interpolated the bands from 1008 irreducible k-points. The sums over the Fermi surface are at 300 K, without spin–orbit coupling. The plasma frequency is Drude's, unscreened. All electrons are taken to have one mean free path λ, which isn't calculated. Correlations that make electrons heavier are left out."], "values": {"plasma_frequency_eV": 7.18, "rms_fermi_velocity_1e5_m_per_s": 10.4, "resistivity_times_mean_free_path_1e-16_ohm_m2": 10.3, "lowest_plasma_frequency_eV": 6.56, "highest_plasma_frequency_eV": 7.47, "resistivity_times_mean_free_path_along_best_axis_1e-16_ohm_m2": 9.65, "resistivity_times_mean_free_path_along_worst_axis_1e-16_ohm_m2": 11.8}, "structure": {"cell": {"a": 4.374, "c": 27.083}, "sites": [["Pd", "6c", 0, 0, 0.0945], ["Zn", "3a", 0, 0, 0], ["In", "6c", 0, 0, 0.1994], ["In", "6c", 0, 0, 0.3863]], "relaxed_in": "r²SCAN", "starting_structure": "a calculated one from the Alexandria database"}, "ground_state": {"method": "r²SCAN", "program": "dft", "energy_above_hull_meV_per_atom": 79, "magnetic_order": "none"}, "notes_on_the_results": {"notes": ["The plasma frequency is 7.47 eV in the ab plane and 6.56 along c, with a root mean square of 7.18. On their own k-mesh, these sums have 0.39 states per eV and atom at the Fermi level.", "The resistivity times λ is 9.65 × 10⁻¹⁶ Ω m² in the ab plane and 11.8 along c, with a harmonic mean of 10.3."]}, "run_times": {"this_property": ["r²SCAN single point with band energies, 2 runs (7 atoms, 392 k-points): 8 s (bands at 66 k-points) and 12 s (bands at 144 k-points) on 4 vCPUs (AMD EPYC).", "r²SCAN single point with band energies, 5 runs (7 atoms, 392 k-points): from 9 s (bands at 320 k-points) to 26 s (bands at 438 k-points) on 16 vCPUs (AMD EPYC), summing to 70 s.", "BoltzTraP2, band interpolation and Boltzmann transport, 4 runs (7 atoms, 6 bands): from 15 s (66 irreducible k-points) to 21 s (438 irreducible k-points) on 4 vCPUs (Intel Xeon), summing to 72 s.", "Together these used 25 vCPU-minutes."]}}